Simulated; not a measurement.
{"formula": "LiFeAlH6", "space_group": "P6_3", "property": "relaxed structure and formation energy", "method": {"name": "r²SCAN", "program": "dft", "known_error": "On compounds other than oxides and halides in our tests, it missed measured formation enthalpies by 0.06 eV per atom and volumes by 1.6% on average. Its competing phases and elements may have used any of our builds. Put on one zero, their energies agreed within 0.13 meV per atom in nine of ten, but about one magnetic run in fifty ended in another state."}, "notes": ["A learned potential took the relaxation's first steps, and DFT finished it. No distortion of lower symmetry was looked for, except any that an order of spins or orbitals brings, so the crystal may be unstable against one.", "The hull is built from a list of measured and predicted phases of these elements, in the same method. Most of those were relaxed by a learned potential and then loosely by DFT, which in a few left the potential's cell as it was.", "In our tests the cohesive energies of 22 transition metals missed by 0.4 eV per atom on average, and a compound carries its elements' errors in proportion.", "The formation energy leaves out zero-point energy, which matters with so much hydrogen.", "A label such as H1 counts that element's sites, in the structure's order.", "Our list of phases has no other structure of this formula, so none was compared.", "The gap in r²SCAN is typically 20 to 30% too narrow, by our tests."], "structure": {"cell": {"a": 4.234, "c": 9.007}, "sites": [["Li", "2b", "1/3", "2/3", 0], ["Fe", "2b", "1/3", "2/3", 0.2876], ["Al", "2a", 0, 0, 0.2789], ["H", "6c", 0.0274, 0.6406, 0.181], ["H", "6c", 0.0643, 0.3676, 0.399]], "relaxed_in": "r²SCAN", "before_relaxation": {"source": "a calculated one from the Open Quantum Materials Database", "space_group": "P6_3", "cell": {"a": 4.187, "c": 8.482}, "sites": [["Li", "2b", "1/3", "2/3", 0], ["Fe", "2b", "1/3", "2/3", 0.3047], ["Al", "2a", 0, 0, 0.2883], ["H", "6c", 0.0097, 0.6066, 0.1926], ["H", "6c", 0.0942, 0.3653, 0.4298]]}}, "values": {"formation_energy_eV_per_atom": -0.23, "energy_above_hull_meV_per_atom": 0, "cohesive_energy_eV_per_atom": 2.88, "band_gap_eV": 1.77, "gap_is_direct": true, "least_direct_gap_eV": 1.77, "density_g_per_cm3": 2.28, "volume_Å3_per_atom": 7.77, "magnetic_order": "none", "dimensions_of_bonding": 3, "is_polar": true, "nearest_neighbours_Å": {"Fe–H": 1.57, "Al–H": 1.8, "Li–H": 1.85}, "neighbours": {"Li": "6 H (3 at 1.85 and 3 at 2.05 Å) [distorted LiH₆ trigonal prism]", "Fe": "6 H at 1.57 Å and 3 Al at 2.45 Å [FeH₆ octahedron, angles 84 to 95°]", "Al": "6 H (3 at 1.80 and 3 at 1.81 Å) and 3 Fe at 2.45 Å [AlH₆ octahedron, angles 79 to 98°]", "H1": "1 Fe at 1.57 Å, 1 Al at 1.81 Å and 1 Li at 2.05 Å", "H2": "1 Fe at 1.57 Å, 1 Al at 1.80 Å and 1 Li at 1.85 Å"}, "shortest_distances_of_other_pairs_Å": {"Li–Fe": 2.59, "Li–Al": 3.15}, "lowest_mixture_of_other_formulas": [{"formula": "FeAl2H8", "space_group": "C2/m", "share_of_atoms": 0.509, "formation_energy_eV_per_atom": -0.104, "structure_is_by_analogy": true}, {"formula": "Li4FeH6", "space_group": "R-3c", "share_of_atoms": 0.306, "formation_energy_eV_per_atom": -0.402, "structure_is_by_analogy": true}, {"formula": "H2", "share_of_atoms": 0.13}, {"formula": "Fe2Al", "space_group": "P-3m1", "share_of_atoms": 0.056, "formation_energy_eV_per_atom": -0.227, "structure_is_from": "Alexandria"}], "energy_above_that_mixture_meV_per_atom": -42}, "notes_on_the_results": {"notes": ["Through its 6 H, Li shares a face with 1 Fe, and corners with 3 Fe and 6 Al. Through its 6 H, Fe shares a face with 1 Li, edges with 3 Al, and corners with 3 Li. Through its 6 H, Al shares edges with 3 Fe, and corners with 6 Li.", "The formation energy is relative to bcc Li, ferromagnetic bcc Fe, fcc Al and H₂ molecules.", "No moments survive from a start with parallel spins.", "The band gap is direct, at K."]}, "run_times": {"relaxation_and_ground_state": ["The learned potential PET-OMat, first guess at the structure, which DFT may not use (18 atoms): 9 s on 4 vCPUs (Intel Xeon).", "r²SCAN single point, 2 runs (18 atoms): 11 s (300 k-points) and 12 s (108 k-points, spin-polarised) on 4 vCPUs.", "r²SCAN relaxation (18 atoms, 108 k-points, 8 steps): 21 s on 4 vCPUs (Intel Xeon Platinum 8375C).", "r²SCAN single point with band energies, 3 runs (18 atoms, 81 k-points): from 6 s (bands at 17 k-points) to 17 s (bands at 79 k-points) on 4 vCPUs, summing to 37 s.", "Together these used 6.0 vCPU-minutes."]}}